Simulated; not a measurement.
{"formula": "GdZnPO", "space_group": "R-3m", "property": "refractive index and optical absorption", "method": {"name": "r²SCAN by independent particles, moved to HSE06's gap, without excitons, local fields, phonons or spin–orbit coupling", "program": "dft", "known_error": "We have no test on magnets, and in our tests on 54 other crystals with direct gaps over 1.2 eV, it missed the refractive index measured below the gap by 3% on average."}, "notes": ["In a magnet one shift for all transitions is crude, and those within an ion's own shell, which colour many such crystals, are missing. r²SCAN misplaces the f levels of Gd, so the transitions from or to them are unreliable.", "The onsets share the error of HSE06's gap. In our tests on 150 semiconductors to which it gave 1 to 4 eV, HSE06 missed the measured gap by 0.3 eV on average, and was up to about 1 eV too narrow in ionic ones.", "The remaining notes are on the crystal's structure and ground state.", "The gap in r²SCAN is typically 20 to 30% too narrow, by our tests.", "r²SCAN can choose the wrong magnetic order, or give one to a crystal that really has none."], "caution": "Some of these results are doubtful; see the notes after them.", "structure": {"cell": {"a": 3.91, "c": 30.517}, "sites": [["Gd", "6c", 0, 0, 0.1196], ["Zn", "6c", 0, 0, 0.3037], ["P", "6c", 0, 0, 0.387], ["O", "6c", 0, 0, 0.1946]], "relaxed_in": "r²SCAN", "starting_structure": "a calculated one from the Materials Project"}, "values": {"refractive_index_at_long_wavelengths": 2.77, "electronic_permittivity": 7.65, "refractive_index_at_589_nm": 3.01, "refractive_index_at_589_nm_by_polarisation": {"across c": 2.99, "along c": 3.03}, "birefringence_at_long_wavelengths": 0.04, "birefringence_at_589_nm": 0.043, "abbe_number": null, "onset_of_direct_absorption_at_1_per_μm_eV": 2.63, "onset_above_band_gap_eV": 0.58, "onset_of_direct_absorption_at_10_per_μm_eV": 3.19, "direct_absorption_at_589_nm_per_μm": 0.063, "efficiency_of_an_ideal_solar_cell_0.5_μm_thick_by_direct_absorption_percent": 10.7}, "ground_state": {"method": "r²SCAN", "program": "dft", "energy_above_hull_meV_per_atom": 0, "magnetic_order": "antiferromagnetic"}, "notes_on_the_results": {"notes": ["Every transition is moved up by 0.66 eV, which makes the least direct gap 2.07 eV, as in HSE06. That is also its band gap, to within 0.02 eV.", "The transition across r²SCAN's least direct gap is weak: its Kane energy 2|p|²/m is 0.04 eV, as a mean over polarisations (0.06 across c and 0.01 along c). That is summed over the 2 transitions within about 0.03 eV of the lowest. The first transition at that point whose mean Kane energy is 1 eV or more lies 0.84 eV higher.", "Direct absorption that is under 1 per μm, but can still matter in a thick piece, begins at the least direct gap of 2.07 eV.", "Some polarisation reaches 1 per μm at 2.48 eV, and at 2.78 eV all of them do, a spread of 0.31 eV. By axis, it is first reached at 2.48 eV across c and 2.77 eV along c.", "Up to 9 eV, the mean ε₂, smoothed, has a peak of 13 at 6.2 eV.", "Light of 589 nm lies above the direct gap, so the index there is the real part of a complex one, which we haven't tested and which can change fast with the wavelength. The mean index rises by 0.2183 from 656 to 486 nm, for an Abbe number of 9.2, which doesn't count, since the crystal absorbs at or near those wavelengths.", "Sunlight (AM1.5G) offers 13.4 mA/cm² above the band gap of 2.05 eV, of which a film 500 nm thick on a mirror, with no reflection at its front, absorbs 6.7. With only the radiative loss of a perfect absorber with that gap, a film's efficiency would be 10.7%.", "The order of its spins splits polarisations that the given structure makes alike, so the spread of the onsets is unsure, and the birefringence may owe something to that order.", "The remaining notes are on the crystal's structure and ground state.", "Learned potentials relaxed some other structures of this formula and put them higher, and DFT didn't calculate them, so one may still be lower."]}, "run_times": {"this_property": ["HSE06 single point with band energies (16 atoms, 36 k-points, bands at 4 k-points, spin-polarised): 47 s on 16 vCPUs (AMD EPYC).", "r²SCAN single point with independent-particle optics, 2 runs (16 atoms, 196 k-points, spin-polarised): 31 s (1 k-point for the optics, 70 empty bands) and 12 min (103 empty bands) on 16 vCPUs (AMD EPYC).", "Together these used 3.6 vCPU-hours."]}}